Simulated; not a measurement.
{"formula": "La2Ag2O2TeS", "space_group": "P4mm", "property": "elastic stiffness", "method": {"name": "r²SCAN, from the stresses under strains of about 1% with the atoms relaxed, at 0 K", "program": "dft", "known_error": "In our tests of r²SCAN on semiconductors and insulators without moments, the bulk modulus was typically 6% from the measured one (167 crystals), and the shear modulus 4%, mostly too high (57)."}, "notes": ["The constants are the independent ones, in Voigt's notation, with x along a and y in the plane of a and b.", "The first three moduli are a polycrystal's, as Hill's means of Reuss's and Voigt's bounds, and they give the sound speeds and the Debye temperature. The hydrostatic bulk modulus is a single crystal's, in the limit of zero pressure. The minimum conductivity is Cahill's estimate of what vibrations alone would carry in the same solid fully disordered, at high temperature, and isn't the crystal's.", "An elastically stable crystal can still have unstable vibrations.", "The values leave out spin–orbit coupling.", "The remaining notes are on the crystal's structure and ground state.", "r²SCAN puts Cu's and Ag's filled d levels too high, so such a compound's gap is typically 0.6 to 1.1 eV too narrow, and can close.", "With spin–orbit coupling a gap in r²SCAN is usually too narrow, so it needn't be nearer the real one than the gap without."], "structure": {"cell": {"a": 4.154, "c": 9.546}, "sites": [["Ag", "2c", 0.5, 0, 0], ["La", "1a", 0, 0, 0.3389], ["La", "1b", 0.5, 0.5, 0.589], ["O", "2c", 0.5, 0, 0.4658], ["Te", "1a", 0, 0, 0.7891], ["S", "1b", 0.5, 0.5, 0.1791]], "relaxed_in": "r²SCAN", "starting_structure": "a calculated one from the Open Quantum Materials Database"}, "values": {"bulk_modulus_GPa": 73.3, "shear_modulus_GPa": 35.1, "young_modulus_GPa": 90.8, "poisson_ratio": 0.29, "elastically_stable": true, "elastic_constants_GPa": {"C11": 144, "C12": 49.1, "C13": 50.6, "C33": 88.5, "C44": 30.9, "C66": 43.7}, "density_g_per_cm3": 6.91, "hydrostatic_bulk_modulus_GPa": 71.3, "bulk_modulus_bounds_GPa": [71.3, 75.2], "shear_modulus_bounds_GPa": [34.1, 36.2], "universal_anisotropy_index": 0.36, "bulk_over_shear_modulus": 2.09, "young_moduli_along_x_y_z_GPa": [111, 111, 62.0], "linear_compressibilities_along_x_y_z_per_TPa": [3.17, 3.17, 7.67], "longitudinal_sound_speed_km_per_s": 4.17, "transverse_sound_speed_km_per_s": 2.25, "mean_sound_speed_km_per_s": 2.52, "debye_temperature_K": 273, "minimum_lattice_thermal_conductivity_W_per_m_K": 0.64}, "ground_state": {"method": "r²SCAN", "program": "dft", "energy_above_hull_meV_per_atom": 39, "magnetic_order": "none"}, "run_times": {"this_property": ["r²SCAN relaxation in a fixed cell for the elastic constants, 5 runs (8 atoms, 100 k-points): from 18 s (3 steps) to 46 s (4 steps) on 4 vCPUs (AMD EPYC), summing to 2.8 min."]}}